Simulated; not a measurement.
{"formula": "CsRuSe2", "space_group": "C2/c", "property": "relaxed structure and formation energy", "method": {"name": "r²SCAN+rVV10", "program": "dft"}, "notes": ["A learned potential took the relaxation's first steps, and DFT finished it. No distortion of lower symmetry was looked for, except any that an order of spins or orbitals brings, so the crystal may be unstable against one.", "The hull is built from a list of measured and predicted phases of these elements, in the same method. Most of those were relaxed by a learned potential and then loosely by DFT, which in a few left the potential's cell as it was.", "In our tests the cohesive energies of 22 transition metals missed by 0.4 eV per atom on average, and a compound carries its elements' errors in proportion.", "The formation energy is relative to bcc Cs, hcp Ru and trigonal Se.", "Our list of phases has no other structure of this formula, so none was compared.", "The calculation leaves out spin–orbit coupling, which is strong on Ru, and can change or remove the moments, and with them the order and any gap.", "r²SCAN+rVV10 can choose the wrong magnetic order, or give one to a crystal that really has none."], "caution": "Some of these results are doubtful; see the notes after them.", "structure": {"cell": {"a": 7.798, "b": 12.143, "c": 5.62, "beta": 111.24}, "sites": [["Cs", "4e", 0, 0.1383, 0.25], ["Ru", "4e", 0, 0.4996, 0.25], ["Se", "8f", 0.189, 0.3886, 0.0942]], "relaxed_in": "r²SCAN+rVV10", "before_relaxation": {"source": "a calculated one, made by putting other elements into a structure from the Materials Project or the Crystallography Open Database and relaxing it with the learned potential PET-OMat", "space_group": "C2/c", "cell": {"a": 7.845, "b": 12.552, "c": 5.711, "beta": 111.35}, "sites": [["Cs", "4e", 0, 0.1418, 0.25], ["Ru", "4e", 0, 0.5007, 0.25], ["Se", "8f", 0.1858, 0.3928, 0.0932]]}}, "values": {"formation_energy_eV_per_atom": -0.708, "energy_above_hull_meV_per_atom": 96, "cohesive_energy_eV_per_atom": 3.93, "band_gap_eV": 0.27, "gap_is_direct": false, "least_direct_gap_eV": 0.43, "density_g_per_cm3": 5.25, "volume_Å3_per_atom": 31.0, "magnetic_order": "antiferromagnetic", "kind_of_order_is_decided_in_this_method": true, "net_moment_μB_per_formula_unit": 0.0, "dimensions_of_bonding": 3, "is_polar": false, "nearest_neighbours_Å": {"Ru–Se": 2.39, "Cs–Se": 3.62}, "neighbours": {"Cs": "8 Se (6 at 3.62 and 2 at 3.78 Å)", "Ru": "4 Se at 2.39 Å and 2 Ru at 2.81 Å [RuSe₄ tetrahedron]", "Se": "2 Ru at 2.39 Å (72° apart) and 4 Cs (3 at 3.62 and 1 at 3.78 Å)"}, "lowest_mixture_of_other_formulas": [{"formula": "RuSe2", "space_group": "Pa-3", "share_of_atoms": 0.562, "formation_energy_eV_per_atom": -0.55, "structure_is_from": "the Materials Project"}, {"formula": "Cs2Se", "space_group": "Pnma", "share_of_atoms": 0.375, "formation_energy_eV_per_atom": -1.319, "structure_is_from": "the Materials Project"}, {"formula": "Ru", "share_of_atoms": 0.062}], "energy_above_that_mixture_meV_per_atom": 96}, "notes_on_the_results": {"notes": ["Through its 4 Se, Ru shares edges with 2 Ru. That count leaves out Cs.", "The band gap is indirect, from a point near k = (0.24, 0, −0.55) to a point near k = (0.27, 0.95, 0). The least direct gap lies at a point near k = (0.19, 0.05, −0.5). Here k is in the reciprocal axes of the conventional cell.", "Calculated moments can open a gap as narrow as this crystal's in one that is really a metal, as r²SCAN's do in TaSe₂, though a real gap may also be wider."], "on_the_method": {"known_error": "On compounds with a large volume per atom in our tests, it missed measured formation enthalpies by 0.06 eV per atom and volumes by 1.7% on average. Its competing phases and elements may have used any of our builds. Put on one zero, their energies agreed within 0.13 meV per atom in nine of ten, but about one magnetic run in fifty ended in another state."}}, "run_times": {"relaxation_and_ground_state": ["The learned potential PET-MAD, first guess at the structure, which DFT may not use (8 atoms): 10 s on 4 vCPUs (Intel Xeon).", "r²SCAN+rVV10 single point, 5 runs (8 atoms): from 12 s to 23 s (both of those: 36 k-points, spin-polarised) on 4 vCPUs (Intel Xeon), summing to 87 s.", "r²SCAN+rVV10 single point, 17 runs (spin-polarised): from 12 s (8 atoms, 175 k-points, light settings) to 55 s (16 atoms, 90 k-points, light settings) on 16 vCPUs (Intel Xeon), summing to 8.5 min.", "r²SCAN+rVV10 relaxation, 5 runs (8 atoms, spin-polarised): from 21 s (80 k-points, 5 steps) to 43 s (175 k-points, 5 steps) on 16 vCPUs, summing to 2.8 min.", "r²SCAN+rVV10 single point with band energies, 3 runs (8 atoms, 175 k-points, spin-polarised): from 13 s (bands at 10 k-points) to 18 s (bands at 45 k-points) on 16 vCPUs (AMD EPYC), summing to 49 s.", "Together these used 3.3 vCPU-hours."]}}